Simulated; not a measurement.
{"formula": "K3LiZr3S8", "space_group": "R-3m", "property": "spin–orbit splittings at the band edges", "method": {"name": "r²SCAN with spin–orbit coupling", "program": "dft", "known_error": "In our tests on 11 semiconductors with no atom heavier than tellurium, r²SCAN's split-off energies were typically 5% under the measured ones (in Carrier and Wei, arXiv:cond-mat/0403409), while its gaps are usually too narrow, and its spin splittings have had only one test against measurement (Sakano et al., arXiv:1205.3005)."}, "notes": ["The bands, and so the gap, were made self-consistent with spin–orbit coupling, with no atom moved.", "The crystal has an inversion, which with time reversal keeps every level twofold, so no band's spins are split.", "Coordinates of k are in the reciprocal axes of the conventional cell.", "The remaining notes are on the crystal's structure and ground state.", "The gap in r²SCAN is typically 20 to 30% too narrow, by our tests."], "values": {"r²SCAN_gap_without_the_coupling_eV": 1.25, "r²SCAN_gap_with_the_coupling_eV": 1.25, "valence_top_at": "zone-boundary point k = (0, 0.5, 1)", "conduction_bottom_at": "Γ", "valence_spin_splitting_meV": 0, "valence_spin_splitting_coefficient_α_eV_Å": 0, "conduction_spin_splitting_meV": 0, "conduction_spin_splitting_coefficient_α_eV_Å": 0}, "structure": {"cell": {"a": 7.566, "c": 22.065}, "sites": [["K", "9d", 0.5, 0, 0.5], ["Li", "3a", 0, 0, 0], ["Zr", "9e", 0.5, 0, 0], ["S", "6c", 0, 0, 0.2669], ["S", "18h", 0.1598, 0.8402, 0.6034]], "relaxed_in": "r²SCAN", "starting_structure": "a calculated one from the Alexandria database"}, "ground_state": {"method": "r²SCAN", "program": "dft", "energy_above_hull_meV_per_atom": 28, "magnetic_order": "none"}, "notes_on_the_results": {"notes": ["Without the coupling, the conduction edge at Γ has three levels within 71 meV. With it, the second pair of levels there lies under 1 meV higher than the first, and the third 72 meV higher. The closest fit to one threefold level has a split-off energy of 1.2 meV. That doesn't count as a value, since unrelated levels can fit so small an energy by chance.", "Without the coupling, the valence edge isn't a threefold level that lies clear of the other bands, so it gets no split-off energy."]}, "run_times": {"this_property": ["r²SCAN+SOC single point with band energies (15 atoms, 25 k-points, with a search for the band edges over many further k-points): 16 s on 16 vCPUs (Intel Xeon)."]}}